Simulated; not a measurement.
{"formula": "PuCoSn", "space_group": "P-62m", "property": "Mössbauer parameters", "of": {"nucleus": "119Sn"}, "method": {"name": "r²SCAN", "program": "dft", "known_error": "In our tests its isomer shifts missed 27 measured ones by 0.12 mm/s on average, and its splittings were typically a quarter off, and too large for tin(II)."}, "notes": ["The parameters are for atoms at rest. Velocities are for the γ ray of 23.87 keV. The splitting has the sign of eQVzz, for the excited level's tabulated quadrupole moment Q of −132 mb (Stone, IAEA, INDC(NDS)-0833, 2021).", "The hyperfine field rests on the calculated magnetic order, leaves out its orbital and dipolar parts, and isn't given as a value. At Sb in Pd₂MnSb it was 15% too large (Phys. Rev. C 13, OSTI 7362589).", "The isomer shift is against CaSnO₃ or SnO₂, from the density at the nucleus by a straight line that is fitted to the measured shifts of 27 sites. How well it ranks similar crystals hasn't been tested.", "Spin–orbit coupling is left out, which can move the gradients at and beside Pu and Sn. In our tests it moved some heavy elements' by next to nothing, and Bi's in Bi₂Se₃ by over half.", "The gradients are those of the magnetic state, whose order, uneven filling of the orbitals or slight distortion can give a site a gradient or an asymmetry that the structure's symmetry forbids.", "The remaining notes are on the crystal's structure and ground state.", "r²SCAN puts the magnetic metals Cr, Fe and Co too low in energy beside many of their compounds, so one that has been made can seem unstable, most of all where that element is among its competing phases.", "A partly filled 5f shell has several states in r²SCAN, and a calculation can end in one that is up to 0.1 eV per atom above the lowest, with another gap and another ranking of the magnetic orders. In our tests, r²SCAN's volumes for metals with moments on plutonium ran from 6% too small to 10% too large.", "The ground state's moments on plutonium are the spins alone, without the orbital moments that spin–orbit coupling brings. The real moments on plutonium, and their order, may be quite different, and in many such metals they vanish.", "DFT can miss strong correlation in the 5f bands of plutonium, so the real states at the Fermi level may be quite different.", "r²SCAN can give a metal moments that are too large, or that the real one lacks, and can choose the wrong order."], "caution": "The crystal's structure or ground state is in some doubt; see the notes after the results.", "values": {"sites": {"Sn": {"isomer_shift_mm_per_s": 1.72, "quadrupole_splitting_mm_per_s": -0.55, "Vzz_1e21_V_per_m2": 6.35, "asymmetry": 0.51, "Vzz_axis": "at right angles to c", "contact_hyperfine_field_T": null}}}, "structure": {"cell": {"a": 7.353, "c": 3.878}, "sites": [["Pu", "3f", 0.414, 0, 0], ["Co", "1a", 0, 0, 0], ["Co", "2d", "1/3", "2/3", 0.5], ["Sn", "3g", 0.7517, 0, 0.5]], "relaxed_in": "r²SCAN", "starting_structure": "a calculated one from the Open Quantum Materials Database"}, "ground_state": {"method": "r²SCAN", "program": "dft", "energy_above_hull_meV_per_atom": 98, "magnetic_order": "ferrimagnetic"}, "notes_on_the_results": {"notes": ["At Sn the calculation gives a contact hyperfine field of −43.5 T, counted as positive along the crystal's net spin moment.", "By Löwdin's projections, Sn's valence shell holds 1.19 s and 2.74 p electrons, of which the p orbital along the axis of Vzz holds 0.87 electrons, and the two across it 0.94 each on average. These counts move charge from anions to cations, so they compare only between sites with like neighbours, and to about 0.03 electron. In our tests an imbalance of under 0.2 electron followed the gradient poorly. In a few test crystals an s electron was worth about +3.6 mm/s of shift, and a p electron −0.4.", "The remaining notes are on the crystal's structure and ground state.", "The search of magnetic orders also led to another form, with space group Amm2 and 20.22 Å³ per atom, which is 12 meV per atom lower, and which the energy above the hull doesn't count.", "Spin–orbit coupling takes the ground state's density of states at the Fermi level from 1.18 to 0.85 per eV per atom. So large a change may come from a sharp peak, and is then unreliable."]}, "run_times": {"this_property": ["r²SCAN single point with electric field gradients, 2 runs (9 atoms, spin-polarised): 75 s (1,296 k-points) and 9.4 min (2,541 k-points) on 16 vCPUs.", "r²SCAN single point (9 atoms, 637 k-points, spin-polarised): 4.6 min on 4 vCPUs (Intel Xeon).", "Together these used 3.2 vCPU-hours."]}}